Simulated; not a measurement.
{"formula": "Cu2CoGeSe4", "space_group": "I-4", "property": "magnetic ordering temperature, exchange couplings and magnons", "method": {"name": "r²SCAN linear response, with a classical Monte Carlo", "program": "The DFT code and UppASD 6.0.2", "known_error": "On insulators it came within a fifth of the measured ordering temperature for 10 of 16 in our first test, but within a quarter for only 3 of 11 in a second, where it gave 0.5 to 5 times the measured one."}, "notes": ["These values belong to the calculated collinear order, which may well not be the real one, and another order would have others.", "The spins are turned slightly, with all the electrons free to relax, and the energy is mapped on E = −Σ J e·e over pairs of unit vectors, so a positive J favours parallel spins.", "The response is on a k-mesh of 90 points, with 172 empty bands and a smearing of 0.05 eV.", "The model leaves out anisotropy, which can hold a collinear order against a small gain.", "The Curie–Weiss temperature is much rougher than an ordering temperature, and can have the wrong sign where couplings compete.", "A coupling's neighbours are the number of such pairs that an atom of its first site has, on average.", "With the same couplings, quantum spins S would have mean-field and Curie–Weiss temperatures (S + 1)/S times as large as these classical ones.", "The remaining notes are on the crystal's structure and ground state.", "r²SCAN can choose the wrong magnetic order, or give one to a crystal that really has none."], "caution": "Some of these results are doubtful; see the notes after them.", "values": {"neel_temperature_K": null, "mean_field_temperature_K": null, "curie_weiss_temperature_K": -141, "model_keeps_the_order": false, "magnon_bandwidth_meV": null, "mean_spins_with_what_they_induce_μB": {"Co": 2.9}, "chief_couplings": [{"pair": "Co–Co", "distance_Å": 5.55, "neighbours": 4, "spins": "half opposed", "J_meV": -0.25}, {"pair": "Co–Co", "distance_Å": 6.78, "neighbours": 8, "spins": "half opposed", "J_meV": -1.84}, {"pair": "Co–Co", "distance_Å": 7.85, "neighbours": 4, "spins": "opposed", "J_meV": -4.16}, {"pair": "Co–Co", "distance_Å": 10.37, "neighbours": 16, "spins": "half opposed", "J_meV": {"from": -0.66, "to": -0.48}}]}, "structure": {"cell": {"a": 5.55, "c": 11.062}, "sites": [["Cu", "2a", 0, 0, 0], ["Cu", "2c", 0, 0.5, 0.25], ["Co", "2b", 0, 0, 0.5], ["Ge", "2d", 0, 0.5, 0.75], ["Se", "8g", 0.2492, 0.2502, 0.3769]], "relaxed_in": "r²SCAN", "starting_structure": "a calculated one from the Materials Project"}, "ground_state": {"method": "r²SCAN", "program": "dft", "energy_above_hull_meV_per_atom": 2, "magnetic_order": "antiferromagnetic"}, "notes_on_the_results": {"notes": ["In this calculation it is an insulator.", "All of one atom's couplings add up to: Co +15.6 meV. In such a sum each counts as positive where it favours this order. The model fades them out between 7 and 14 Å, and each sum is of the faded ones, though the chief couplings are given whole. Pairs that the crystal's symmetry relates have different couplings in this order, which no Heisenberg model on a rigid lattice would give. The couplings are therefore averaged, and then add up to: Co +16.0 meV. In the model, parallel spins lie 26 meV per spin above this order, with the structure held.", "Cooled in UppASD, the model ends in a spiral or canted state, 0.40 meV per spin below this order. That gain is 4.7% of the cooled state's energy. In that state the Co–Co pairs at 6.78 Å that are parallel in this order have a mean cosine of −0.14, and the Co–Co pairs at 6.78 Å that are opposed in this order have a mean cosine of −0.19. That is for the averaged couplings. With those that were calculated, a small turn lowers this order's energy.", "In a classical Monte Carlo (UppASD) the cooled state orders at 35 K, against 65 K in mean field. Since that state isn't the collinear order that was calculated, neither of its temperatures is given as a value. Couplings from small turns may not hold so far from the calculated order, so they suggest only that turning some spins would lower it.", "In our tests this response put near neighbours' couplings up to about 4 meV too far in favour of the order that it started from. With couplings as weak as these, that can decide whether the order is stable, and raise its temperature and its magnons' energies and speeds.", "The remaining notes are on the crystal's structure and ground state.", "Without a U, the gap in r²SCAN of a compound with moments on an open d shell can be several times too narrow."]}, "run_times": {"this_property": ["r²SCAN single point (16 atoms, 60 k-points, spin-polarised, light settings): 14 s on 16 vCPUs (AMD EPYC).", "r²SCAN single point with exchange couplings (16 atoms, 90 k-points, spin-polarised): 10 min on 16 vCPUs (AMD EPYC).", "UppASD, classical Heisenberg Monte Carlo temperature scan with the model's ground state (2 spins and 70 couplings per cell, supercells of some thousands of spins): 41 s on 16 vCPUs (AMD EPYC).", "Together these used 2.9 vCPU-hours."]}}